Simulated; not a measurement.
{"formula": "HgBi2", "space_group": "I4/mmm", "property": "orbital make-up of the electronic states", "method": {"name": "r²SCAN+rVV10, with Löwdin's projections of the states", "program": "our DFT code", "known_error": "In our tests on 61 crystals, our DFT code and VASP agreed within 0.05 eV on a centre and 1 point on a share nine times in ten, but another choice of orbitals often changes a share by 10 to 60% of itself, and typically moves a centre by 0.1 eV, or by 0.3 for an early metal's d and 0.7 for a metal's p."}, "notes": ["Our DFT code projects the states on free atoms' orbitals, made orthogonal by Löwdin's method, and our own script averages over energy, so counts and shares are approximate.", "A shell's centre is the mean energy of the middle 80% of its filled states, over all its element's atoms, and its marks are the means around their 10% and 90% points. Its count includes its share of the bonds, so a formally empty shell has one too.", "Energies are from the Fermi level, and states are counted down to −17 eV. A shell may have gaps between its marks, so its centre is a mean and needn't be a level. Weight in a distant band can pull a mark far out, and the centre too.", "Densities of states are of both spins, and are converged to about 5%, except beside narrow peaks and in dips. Those at the Fermi level are averaged over about 0.1 eV, so beside a steep edge they take in its tail.", "The rest of the states lies in shells that aren't named, such as most elements' outer s, or in no orbital, as between the atoms. Most metals' empty p shells aren't projected on, so their neighbours' counts and shares take in part of that weight.", "These states are calculated without spin–orbit coupling, which would split Bi 6p and Hg 5d."], "caution": "The crystal's structure or ground state is in some doubt; see the notes after the results.", "values": {"filled_shells": {"Hg 5d": {"electrons_per_atom": 9.9, "centre_eV": -7.23, "lower_mark_eV": -7.5, "upper_mark_eV": -7.0}, "Bi 6s": {"electrons_per_atom": 1.9, "centre_eV": -10.99, "lower_mark_eV": -12.7, "upper_mark_eV": -6.2}, "Bi 6p": {"electrons_per_atom": 3.3, "centre_eV": -2.8, "lower_mark_eV": -7.2, "upper_mark_eV": -0.6}}, "states_at_the_fermi_level_per_eV_per_atom": 0.43, "mean_states_per_eV_per_atom_in_ranges_from_the_fermi_level": {"−1.5 to 0 eV": 0.47, "−0.3 to 0 eV": 0.47, "0 to 0.3 eV": 0.41, "0 to 1.5 eV": 0.49}, "shares_at_the_fermi_level_percent": {"Bi 6p": 75, "Bi 6s": 4, "Hg 5d": 1, "the rest": 20}, "states_at_the_fermi_level_per_eV_per_atom_of_its_element": {"Hg 5d": 0.012, "Bi 6s": 0.026, "Bi 6p": 0.49}}, "structure": {"cell": {"a": 4.375, "c": 9.74}, "sites": [["Hg", "2a", 0, 0, 0], ["Bi", "4e", 0, 0, 0.3057]], "relaxed_in": "r²SCAN+rVV10", "starting_structure": "a calculated one from the Alexandria database"}, "ground_state": {"method": "r²SCAN+rVV10", "program": "our DFT code", "energy_above_hull_meV_per_atom": 135, "magnetic_order": "none"}, "notes_on_the_results": {"notes": ["Within 1.5 eV of the Fermi level the density of states, per eV and atom and averaged over about 0.1 eV, is highest (0.58) at the upper end of that range. Within 1.5 eV of the Fermi level it is lowest (0.40) at +0.20 eV.", "The remaining notes are on the crystal's structure and ground state.", "Another structure of this formula, one from Alexandria in space group C2/c, lies 71 meV per atom below the crystal."]}, "run_times": {"this_property": ["Our DFT code, r²SCAN+rVV10 single point with density of states (3 atoms, 9×9×9 k-mesh, 17×17×17 k-mesh for the density of states): 21 s on 4 vCPUs (AMD EPYC)."]}}